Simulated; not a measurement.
{"formula": "Au3NbTe2Se2", "space_group": "Cmm2", "property": "Seebeck coefficient against doping and temperature", "of": {"carriers": "holes"}, "method": {"name": "Boltzmann equation at a constant relaxation time, on r²SCAN's bands with spin–orbit coupling and without rVV10", "program": "The DFT code and BoltzTraP2 26.3.1", "known_error": "In our only tests with gaps over 1 eV in r²SCAN, on three oxides and TiCoSb, whose gaps reach 2.2 eV, it fell short of all 14 measured coefficients, typically by a third."}, "notes": ["BoltzTraP2 interpolated the bands from 141 k-points that symmetry leaves distinct, and misses further points near the edges by about 1 meV.", "Each mass is that of one parabolic band with as many holes and the same conductivity or Seebeck coefficient. Those are of the holes alone, and count the undoped crystal's own among them.", "The values without an axis are for grains of all orientations side by side.", "While one sign of carrier conducts, the coefficient depends on how the relaxation time changes with energy, and not on its length. The second set of values has scattering in proportion to the density of states, which in doped crystals missed measurements by more, nearly always falling short, and sometimes had the wrong sign.", "Doping only moves the Fermi level in the static crystal's bands, which is crude at 10²¹ per cm³. Phonon drag and polarons are left out, and whether the crystal can be so doped or so heated isn't calculated.", "The remaining notes are on the crystal's structure and ground state.", "Without spin–orbit coupling, a narrow gap in r²SCAN+rVV10 of a compound of Sb, Te, Hg or Tl can be too wide as well as too narrow."], "caution": "Some of these results are doubtful; see the notes after them.", "values": {"net_doping_per_cm3": [1e+18, 1e+19, 1e+20, 1e+21], "seebeck_coefficient_microvolt_per_K": {"300 K": [359, 177, 81, 47], "600 K": [493, 303, 164, 89], "900 K": [584, 407, 239, 124]}, "seebeck_coefficient_with_scattering_by_density_of_states_microvolt_per_K": {"300 K": [296, 115, 8, -14], "600 K": [392, 199, 49, -10], "900 K": [461, 272, 100, 3]}, "seebeck_coefficient_by_axis_microvolt_per_K": {"a": {"300 K": [360, 177, 71, 45], "600 K": [481, 291, 147, 83], "900 K": [567, 387, 220, 116]}, "b": {"300 K": [363, 182, 96, 48], "600 K": [511, 322, 183, 91], "900 K": [607, 427, 255, 128]}, "c": {"300 K": [354, 174, 82, 48], "600 K": [493, 304, 170, 94], "900 K": [585, 413, 247, 131]}}, "conductivity_over_relaxation_time_1e18_per_ohm_m_s": {"300 K": [0.073, 0.69, 5.0, 36], "600 K": [0.058, 0.56, 4.7, 33], "900 K": [0.048, 0.45, 4.1, 29]}, "conductivity_over_relaxation_time_by_axis_1e18_per_ohm_m_s": {"a": {"300 K": [0.1, 0.97, 6.7, 37], "600 K": [0.078, 0.76, 5.9, 34], "900 K": [0.06, 0.56, 4.8, 30]}, "b": {"300 K": [0.058, 0.55, 4.6, 41], "600 K": [0.05, 0.49, 4.5, 37], "900 K": [0.045, 0.43, 4.1, 32]}, "c": {"300 K": [0.059, 0.55, 3.9, 31], "600 K": [0.046, 0.44, 3.7, 28], "900 K": [0.038, 0.36, 3.3, 25]}}, "undoped_seebeck_coefficient_microvolt_per_K": {"600 K": 459, "900 K": 409}, "undoped_seebeck_coefficient_with_scattering_by_density_of_states_microvolt_per_K": {"600 K": 710, "900 K": 517}, "undoped_seebeck_coefficient_by_axis_microvolt_per_K": {"a": {"600 K": 516, "900 K": 429}, "b": {"600 K": 534, "900 K": 468}, "c": {"600 K": 303, "900 K": 318}}, "undoped_conductivity_over_relaxation_time_1e18_per_ohm_m_s": {"600 K": 0.00018, "900 K": 0.011}, "undoped_conductivity_over_relaxation_time_by_axis_1e18_per_ohm_m_s": {"a": {"600 K": 0.00023, "900 K": 0.013}, "b": {"600 K": 0.00015, "900 K": 0.0099}, "c": {"600 K": 0.00016, "900 K": 0.0094}}, "undoped_carriers_of_each_sign_per_cm3": {"600 K": 2300000000000000.0, "900 K": 1.9e+17}, "fermi_level_below_the_valence_band_top_eV": {"300 K": [-0.04, 0.03, 0.16, 0.39], "600 K": [-0.16, -0.03, 0.13, 0.37], "900 K": [-0.31, -0.13, 0.07, 0.33]}, "conductivity_mass_in_electron_masses": {"300 K": [0.39, 0.41, 0.56, 0.78], "600 K": [0.49, 0.5, 0.6, 0.85], "900 K": [0.62, 0.62, 0.69, 0.98]}, "seebeck_mass_in_electron_masses": {"300 K": [0.35, 0.36, 0.61, 1.6], "600 K": [0.5, 0.52, 0.75, 1.6], "900 K": [0.77, 0.79, 0.96, 1.6]}, "highest_power_factor_over_relaxation_time_1e10_W_per_m_K2_s": {"300 K": 7.9, "600 K": 26, "900 K": 45}, "doping_at_that_power_factor_per_cm3": {"300 K": 1e+21, "600 K": 1e+21, "900 K": 1e+21}, "seebeck_coefficient_at_that_power_factor_microvolt_per_K": {"300 K": 47, "600 K": 89, "900 K": 124}, "with_a_coefficient_of_at_least_100_microvolt_per_K": {"highest_power_factor_over_relaxation_time_1e10_W_per_m_K2_s": {"300 K": 2.4, "600 K": 25}, "doping_at_that_power_factor_per_cm3": {"300 K": 4e+19, "600 K": 7e+20}, "seebeck_coefficient_at_that_power_factor_microvolt_per_K": {"300 K": 100, "600 K": 100}}, "gap_of_these_bands_eV": 1.01}, "structure": {"cell": {"a": 8.468, "b": 8.817, "c": 6.085}, "sites": [["Au", "2a", 0, 0, 0], ["Au", "4c", 0.25, 0.25, 0.4862], ["Nb", "2a", 0, 0, 0.495], ["Te", "4d", 0.2668, 0, 0.2345], ["Se", "4e", 0, 0.2304, 0.7309]], "relaxed_in": "r²SCAN+rVV10", "starting_structure": "a calculated one from the Open Quantum Materials Database"}, "ground_state": {"method": "r²SCAN+rVV10", "program": "dft", "energy_above_hull_meV_per_atom": 129, "magnetic_order": "none"}, "notes_on_the_results": {"notes": ["The undoped crystal's own electrons and holes change the coefficient by 10 μV/K or more up to 10¹⁸ per cm³ at 900 K, and the second set's often at heavier doping and lower temperature too. Those values hang on the gap, and on giving electrons and holes the same relaxation time. r²SCAN usually makes a gap too narrow. HSE06 gives these bands a gap of 1.46 eV.", "The bands have a gap of 1.01 eV, against a gap of 1.05 eV without spin–orbit coupling.", "Within 0.3 eV of their top, the valence bands have maxima at the zone-boundary point k = (0, 1, 0.5) (one valley), at the zone-boundary point k = (0, 1, 0.5) (one valley, 0.16 eV lower) and at the zone-boundary point k = (0, 1, 0.5) (one valley, 0.24 eV lower). Here k is in the reciprocal axes of the conventional cell. Valleys with a barrier of under 15 meV between them count as one.", "The undoped values hang on the gap, and the coefficient above all on the assumption that electrons and holes have the same relaxation time. At 600 K they hold only for a perfect crystal, since a real one's defects can outnumber so few carriers. At 300 K the gap is too wide for the sums to give them.", "The highest power factor is sought among the dopings of 10¹⁷ to 10²¹ per cm³ that give the coefficient the carriers' own sign, and leave the Fermi level within 0.5 eV of the gap. At 300, 600 and 900 K it is still rising at one of those limits. At 300 and 600 K its coefficient is under 100 μV/K in size, so the carriers' own conduction of heat would leave a poor thermoelectric."]}, "run_times": {"this_property": ["r²SCAN single point, 2 runs (8 atoms): 9 s (36 k-points) and 22 s (180 k-points) on 4 vCPUs (AMD EPYC).", "r²SCAN single point with band energies, 3 runs (8 atoms, 36 k-points): from 13 s (bands at 7 k-points) to 27 s (bands at 70 k-points) on 4 vCPUs (AMD EPYC), summing to 57 s.", "r²SCAN+SOC single point with band energies, 3 runs (8 atoms, 36 k-points): from 12 s (bands at 39 k-points) to 23 s (bands at 34 k-points) on 16 vCPUs, summing to 57 s.", "r²SCAN+SOC single point with band energies (8 atoms, 36 k-points, bands at 4 k-points): 38 s on 4 vCPUs (Intel Xeon).", "BoltzTraP2, band interpolation and Boltzmann transport (8 atoms, 18 bands, 141 irreducible k-points): 10 s on 4 vCPUs (Intel Xeon).", "BoltzTraP2, band interpolation and search for valleys (8 atoms, 18 bands, 141 irreducible k-points): 8 s on 4 vCPUs (Intel Xeon).", "Together these used 25 vCPU-minutes."]}}